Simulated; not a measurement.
{"formula": "SrB2TeO6", "space_group": "R-3", "property": "elastic stiffness", "method": {"name": "r²SCAN, from the stresses under strains of about 1% with the atoms relaxed, at 0 K", "program": "dft", "known_error": "In our tests of r²SCAN on semiconductors and insulators without moments, the bulk modulus was typically 6% from the measured one (167 crystals), and the shear modulus 4%, mostly too high (57)."}, "notes": ["The constants are the independent ones, in Voigt's notation, with x along a and y in the plane of a and b.", "The first three moduli are a polycrystal's, as Hill's means of Reuss's and Voigt's bounds, and they give the sound speeds and the Debye temperature. The hydrostatic bulk modulus is a single crystal's, in the limit of zero pressure. The minimum conductivity is Cahill's estimate of what vibrations alone would carry in the same solid fully disordered, at high temperature, and isn't the crystal's.", "An elastically stable crystal can still have unstable vibrations.", "The values leave out spin–orbit coupling.", "The remaining notes are on the crystal's structure and ground state.", "The gap in r²SCAN is typically 20 to 30% too narrow, by our tests.", "With spin–orbit coupling a gap in r²SCAN is usually too narrow, so it needn't be nearer the real one than the gap without."], "values": {"bulk_modulus_GPa": 106, "shear_modulus_GPa": 40.3, "young_modulus_GPa": 107, "poisson_ratio": 0.33, "elastically_stable": true, "elastic_constants_GPa": {"C11": 202, "C12": 84.3, "C13": 78.2, "C33": 114, "C44": 39.0, "C14": 19.5, "C15": -12.4}, "density_g_per_cm3": 4.33, "hydrostatic_bulk_modulus_GPa": 101, "bulk_modulus_bounds_GPa": [101, 111], "shear_modulus_bounds_GPa": [34.8, 45.9], "universal_anisotropy_index": 1.7, "bulk_over_shear_modulus": 2.63, "young_moduli_along_x_y_z_GPa": [120, 120, 70.8], "linear_compressibilities_along_x_y_z_per_TPa": [1.74, 1.74, 6.41], "longitudinal_sound_speed_km_per_s": 6.08, "transverse_sound_speed_km_per_s": 3.05, "mean_sound_speed_km_per_s": 3.43, "debye_temperature_K": 436, "minimum_lattice_thermal_conductivity_W_per_m_K": 1.2}, "structure": {"cell": {"a": 5.049, "c": 17.365}, "sites": [["Sr", "3a", 0, 0, 0], ["B", "6c", 0, 0, 0.2394], ["Te", "3b", 0, 0, 0.5], ["O", "18f", 0.0322, 0.2876, 0.2418]], "relaxed_in": "r²SCAN", "starting_structure": "a calculated one from the Open Quantum Materials Database"}, "ground_state": {"method": "r²SCAN", "program": "dft", "energy_above_hull_meV_per_atom": 135, "magnetic_order": "none"}, "run_times": {"this_property": ["r²SCAN relaxation in a fixed cell for the elastic constants, 5 runs (10 atoms, 196 k-points): from 5 s (1 step) to 17 s (5 steps) on 16 vCPUs (AMD EPYC), summing to 59 s."]}}